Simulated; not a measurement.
{"formula": "C10H8ClCuN2S", "space_group": "P-1", "property": "orbital make-up of the electronic states", "method": {"name": "r²SCAN+rVV10, with Löwdin's projections of the states", "program": "our DFT code", "known_error": "In our tests on 61 crystals, our DFT code and VASP agreed within 0.05 eV on a centre and 1 point on a share nine times in ten, but another choice of orbitals often changes a share by 10 to 60% of itself, and typically moves a centre by 0.1 eV, or by 0.3 for an early metal's d and 0.7 for a metal's p."}, "notes": ["Our DFT code projects the states on free atoms' orbitals, made orthogonal by Löwdin's method, and our own script averages over energy, so counts and shares are approximate.", "A shell's centre is the mean energy of the middle 80% of its filled states, over all its element's atoms, and its marks are the means around their 10% and 90% points. Its count includes its share of the bonds, so a formally empty shell has one too.", "Energies are from the valence-band top, and states are counted down to −12 eV. A shell may have gaps between its marks, so its centre is a mean and needn't be a level. Weight in a distant band can pull a mark far out, and the centre too.", "The shares of the highest filled and the lowest empty state are means over any states that are degenerate with them. Those within 0.3 eV can differ, since a flatter band nearby can outweigh that state.", "The rest of the states lies in shells that aren't named, such as most elements' outer s, or in no orbital, as between the atoms. Most metals' empty p shells aren't projected on, so their neighbours' counts and shares take in part of that weight.", "The remaining notes are on the crystal's structure and ground state.", "r²SCAN binds monovalent Cu in halides too weakly against divalent Cu and the metal, by 0.3 to 0.5 eV for each Cu atom in our tests against measurement. So it makes the real CuCl, CuBr and CuI unstable, and halides with less Cu too stable.", "r²SCAN+rVV10 puts Cu's and Ag's filled d levels too high, so such a compound's gap is typically 0.6 to 1.1 eV too narrow, and can close."], "caution": "Some of these results are doubtful; see the notes after them.", "values": {"filled_shells": {"N 2p": {"electrons_per_atom": 2.9, "centre_eV": -6.4, "lower_mark_eV": -10.0, "upper_mark_eV": -3.3}, "H 1s": {"electrons_per_atom": 0.6, "centre_eV": -7.22, "lower_mark_eV": -9.8, "upper_mark_eV": -5.1}, "Cu 3d": {"electrons_per_atom": 9.7, "centre_eV": -0.88, "lower_mark_eV": -3.2, "upper_mark_eV": -0.1}, "C 2p": {"electrons_per_atom": 2.5, "centre_eV": -6.29, "lower_mark_eV": -9.7, "upper_mark_eV": -3.1}, "S 3p": {"electrons_per_atom": 4.4, "centre_eV": -3.15, "lower_mark_eV": -6.5, "upper_mark_eV": -0.6}, "Cl 3p": {"electrons_per_atom": 5.7, "centre_eV": -3.26, "lower_mark_eV": -4.4, "upper_mark_eV": -1.1}}, "shares_within_0.3_eV_of_the_valence_band_top_percent": {"Cu 3d": 68, "Cl 3p": 10, "S 3p": 9, "C 2p": 5, "N 2p": 4, "the rest": 4}, "shares_within_0.3_eV_of_the_conduction_band_bottom_percent": {"C 2p": 71, "N 2p": 15, "S 3p": 6, "Cu 3d": 2, "the rest": 5}, "shares_of_the_highest_filled_state_percent": {"Cu 3d": 62, "S 3p": 16, "Cl 3p": 9, "N 2p": 5, "C 2p": 4, "the rest": 4}, "shares_of_the_lowest_empty_state_percent": {"C 2p": 71, "N 2p": 16, "S 3p": 5, "Cu 3d": 1, "H 1s": 1, "the rest": 5}}, "structure": {"cell": {"a": 7.583, "b": 8.58, "c": 9.324, "alpha": 70.62, "beta": 69.68, "gamma": 63.66}, "sites": [["N", "2i", 0.0454, 0.2314, 0.1683], ["N", "2i", 0.2124, 0.7221, 0.6021], ["H", "2i", 0.0952, 0.4651, 0.6188], ["H", "2i", 0.1803, 0.6166, 0.1715], ["H", "2i", 0.2748, 0.1931, 0.9696], ["H", "2i", 0.3607, 0.8841, 0.2203], ["H", "2i", 0.38, 0.43, 0.9667], ["H", "2i", 0.3534, 0.6642, 0.7781], ["H", "2i", 0.357, 0.1385, 0.6903], ["H", "2i", 0.3588, 0.2486, 0.4027], ["Cu", "2i", 0.0086, 0.9793, 0.8335], ["C", "2i", 0.0094, 0.5363, 0.7128], ["C", "2i", 0.0512, 0.6749, 0.7191], ["C", "2i", 0.1458, 0.5067, 0.1715], ["C", "2i", 0.1996, 0.7913, 0.4474], ["C", "2i", 0.197, 0.2734, 0.0576], ["C", "2i", 0.2524, 0.4071, 0.0564], ["C", "2i", 0.3658, 0.8339, 0.3424], ["C", "2i", 0.3663, 0.7111, 0.6536], ["C", "2i", 0.4774, 0.2409, 0.4469], ["C", "2i", 0.4776, 0.1796, 0.6066], ["S", "2i", 0.0117, 0.1703, 0.6058], ["Cl", "2i", 0.2673, 0.9031, 0.9519]], "relaxed_in": "r²SCAN+rVV10", "starting_structure": "a measured one from the Crystallography Open Database"}, "ground_state": {"method": "r²SCAN+rVV10", "program": "our DFT code", "energy_above_hull_meV_per_atom": 254, "magnetic_order": "none"}, "notes_on_the_results": {"notes": ["What a shell has below the lowest energy that is counted, as in the 2s bands of N, O and F, is left out, so its count can be short. That limit may run through a band here, so the marks and centres of N 2p may depend on it.", "The remaining notes are on the crystal's structure and ground state.", "Its volume ends 6% smaller than in the measured structure from which it began. The calculation leaves out thermal and zero-point expansion."]}, "run_times": {"this_property": ["Our DFT code, r²SCAN+rVV10 single point with density of states (46 atoms, 48 k-points, 504-point k-mesh for the density of states): 2.5 min on 16 vCPUs (AMD EPYC)."]}}